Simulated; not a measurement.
{"fragment": "CF4", "formula": "CF4", "face": "Rh(100)", "about": "Part of a network of reactions for the thermal atomic layer deposition of Rh on itself. The slab was cut from the crystal at rev-vdW-DF2's lattice (a = 3.811 Å), and is 7.6 Å thick, with its lowest 60% of atoms held. In rev-vdW-DF2 its surface energy is 14% above that of the lowest face that was tried, (111). In rev-vdW-DF2's tests of this slab with Cl, CO and an adatom, a finer k-mesh than the energies' moved an energy of adsorption by up to 0.01 eV (0.6%), a wider cell (where the site was the same) by 0.007 eV (0.4%), and more held layers by 0.02 eV (1.1%), where the percentages are of those energies' mean size.", "method": "Plane-wave PAW DFT. rev-vdW-DF2 made the structures and vibrations, from starts that learned potentials proposed, and r²SCAN+rVV10, optB88-vdW and RPBE are single points on those structures. optB88-vdW is close kin to rev-vdW-DF2, so their agreement shows little, and RPBE has no dispersion, so it binds large fragments too weakly. A star marks what is adsorbed. Each fragment is alone in its cell on a clean face, where a film that grows is crowded and rough. Energies are electronic, with no zero-point energy unless they say so. The slab is Rh80, with its lowest 48 atoms held, in a cell of 1.16 nm² by 25 Å, with a dipole correction. Its k-mesh is 2×2 shifted for structures and 3×3 for energies, which are extrapolated from a Gaussian smearing of 0.2 eV. Each energy had a search for lower electronic states. rev-vdW-DF2's also tested for a magnet, and the other methods have spin only where it found one. Free molecules and solids were relaxed in rev-vdW-DF2 too, in cells and meshes of their own, and each method has one cutoff for them and the slab. Atoms count as bonded within 1.22 times the sum of their covalent radii plus 0.1 Å, and hollows of different stacking aren't told apart. Wavenumbers are with the slab held still, so by the reduced mass the stretch of a bond to one of its atoms is too low, by up to about half where that atom is much the lighter.", "search": "The learned potential PET-MAD relaxed 112 starts, which were made by docking it at random sites. It then tried 96 changes to the lowest. Another learned potential relaxed 144 more starts. DFT relaxed 5 of the proposed structures.", "known_errors": ["Against 9 binding energies of H, O and small molecules on Ru, Rh and Ir, derived from measurements, the mean absolute error was 0.33 eV (29% of the mean size) in rev-vdW-DF2, 0.49 (43%) in r²SCAN+rVV10, 0.33 (29%) in optB88-vdW and 0.29 (25%) in RPBE. In rev-vdW-DF2, all of them were too strong. RPBE's error is mostly that of NH₃ and two alkanes, which it binds too weakly or not at all. In rev-vdW-DF2, 7 differences between them of over 0.2 eV (0.61 on average) were 25% off, and 100% had the right sign. So rev-vdW-DF2 missed our pass mark (0.2 eV and 25%, with differences under 50% off and 85% right in sign). Trends between faces are barely tested. No measured case had a halogen, a precursor or a large ligand, or was on Mo or a compound.", "A random 75 early fragments were searched again, about three times as hard and from another seed. In rev-vdW-DF2 that found a state over 0.1 eV lower (3% of a mean formation energy) in 6 of them, by at most 0.8 eV. The larger ones among them had had about 50 to 65 starts on PET-MAD, where later ones have 112."], "first_starts_that_became_something_else_on_PET-MAD": {"CF2* + 2 F*": 1, "CF3* + F*": 1}, "adsorption_energy_eV": {"reaction": "CF4(g) → CF4*", "rev-vdW-DF2": -0.15, "r²SCAN+rVV10": -0.24, "optB88-vdW": -0.22, "RPBE": 0.08, "range": "0.32 eV, 186% of their mean size (0.09 eV without RPBE)", "signs": "differ, but only by RPBE's"}, "formation_energy_eV": {"reaction": "4 HF(g) + CH4(g) → CF4* + 4 H2(g)", "rev-vdW-DF2": 2.36, "r²SCAN+rVV10": 2.29, "optB88-vdW": 2.24, "RPBE": 3.05, "range": "0.81 eV, 33% of their mean size (0.12 eV without RPBE)", "signs": "agree"}, "desorption": {"about": "Whole, by detailed balance with an ideal gas, assuming that every collision sticks with no barrier, on 15 sites a nm². It may react sooner. The adsorbate's atoms vibrate harmonically on a rigid slab, with imaginary modes and those under 50 cm⁻¹ raised to that, which understates the entropy of what is loosely bound.", "°C": [200, 300, 400], "rev-vdW-DF2_zero_point_change_on_adsorbing_eV": 0.02, "free_energy_of_adsorption_at_10_Pa_eV": {"rev-vdW-DF2": [0.89, 1.09, 1.29], "r²SCAN+rVV10": [0.81, 1.01, 1.21], "optB88-vdW": [0.82, 1.02, 1.22]}, "log10_rate_constant_per_s": {"rev-vdW-DF2": [13.4, 13.5, 13.5], "r²SCAN+rVV10": [12.5, 12.8, 12.9], "optB88-vdW": [12.7, 12.9, 13.0], "range": [0.9, 0.7, 0.6]}, "unbound_at_this_structure_or_too_weakly_bound_for_a_rate_in": ["RPBE"]}, "in_rev-vdW-DF2": {"bonded": "no bond to the slab", "bonds_to_the_slab_Å": "none, and the nearest contact is 3.42 Å", "own_bonds_Å": {"F1–C2": 1.34, "C2–F3": 1.34, "C2–F4": 1.34, "C2–F5": 1.33}, "bader_charge_e": -0.04, "bader_charges_e": {"F1": -0.63, "C2": 2.46, "F3": -0.63, "F4": -0.63, "F5": -0.61}, "work_function_eV": {"clean": 5.37, "with_it": 5.3}, "largest_move_of_a_slab_atom_Å": 0.0, "wavenumbers_cm-1": "3 7 17 32 33 35 410 411 595 596 596 863 1164 1168 1188", "structure_Å": "F1 0.00 0.00 3.40; C2 -1.09 0.62 3.86; F3 -2.18 0.00 3.39; F4 -1.09 1.89 3.44; F5 -1.10 0.58 5.19"}, "run_times": ["a search for a fragment's poses with the learned potential PET-MAD (85 atoms): 772 s on 16 vCPUs (Intel Xeon).", "relaxations with a learned potential, and not DFT (85 atoms): 18 s on one shared H100.", "rev-vdW-DF2 relaxation of a slab, 6 runs (80 to 85 atoms): 67 to 1,145 s each on 16 vCPUs (AMD EPYC, Intel Xeon).", "rev-vdW-DF2 single point on a slab, with a search for lower electronic states, 3 runs (80 to 85 atoms): 36 to 1,239 s each on 16 vCPUs (AMD EPYC, Intel Xeon).", "r²SCAN+rVV10 single point on a slab, with a search for lower electronic states, 2 runs (80 to 85 atoms): 157 to 431 s each on 16 vCPUs (AMD EPYC, Intel Xeon).", "optB88-vdW single point on a slab, with a search for lower electronic states, 2 runs (80 to 85 atoms): 90 to 129 s each on 16 vCPUs (AMD EPYC, Intel Xeon).", "RPBE single point on a slab, with a search for lower electronic states, 2 runs (80 to 85 atoms): 60 to 153 s each on 16 vCPUs (Intel Xeon).", "rev-vdW-DF2 force constants of an adsorbate by finite differences in the DFT code (85 atoms): 815 s on 16 vCPUs (AMD EPYC)."]}